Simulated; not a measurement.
{"formula": "KYC8O8", "space_group": "P4/mcc", "property": "band gap", "method": {"name": "HSE06, without phonons or spin–orbit coupling, but for the values that name the coupling", "program": "dft", "known_error": "In our tests on 150 semiconductors to which it gave 1 to 4 eV, HSE06 missed the measured gap by 0.3 eV on average, and was up to about 1 eV too narrow in ionic ones."}, "structure": {"cell": {"a": 6.187, "c": 11.616}, "sites": [["K", "2a", 0, 0, 0.25], ["Y", "2c", 0.5, 0.5, 0.25], ["C", "16n", 0.098, 0.4341, 0.0631], ["O", "16n", 0.2148, 0.352, 0.1395]], "relaxed_in": "r²SCAN", "starting_structure": "a measured one from the Crystallography Open Database"}, "values": {"band_gap_eV": 3.71, "gap_type": "indirect", "valence_top_at": "X", "conduction_bottom_at": "M", "least_direct_gap_eV": 3.81, "least_direct_gap_at": "M", "band_gap_with_spin_orbit_eV": 3.71}, "ground_state": {"method": "r²SCAN", "program": "dft", "energy_above_hull_meV_per_atom": 336, "band_gap_eV": 2.59, "magnetic_order": "none"}, "notes_on_the_results": {"notes": ["Spin–orbit coupling doesn't change the gap in r²SCAN on this structure, and so is taken not to change HSE06's."]}, "run_times": {"this_property": ["HSE06 single point (36 atoms, 32 k-points): 27 s on 16 vCPUs (AMD EPYC).", "r²SCAN+SOC single point with band energies (36 atoms, 32 k-points, with a search for the band edges over many further k-points): 18 s on 16 vCPUs (AMD EPYC).", "Together these used 12 vCPU-minutes.", "Of these, the runs added for a study of the band edges with spin–orbit coupling (methods run: r²SCAN+SOC) used 4.8 vCPU-minutes.", "A calculation may also rest on runs that weren't added for it."]}}